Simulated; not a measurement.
{"film": "amorphous In–Ga–Zn oxide (In:Ga:Zn = 10:1:1)", "defect": "one added H", "method": "Plane-wave PAW DFT in VASP 6.6.1, with the potentials In_d, Ga_d_GW, Zn, O and H, at 450 eV, in a periodic amorphous cell of about 72 metal atoms, made self-consistent at the one k-point (¼, ¼, ¼). Each run begins with a rough one in PBEsol, which in a charged cell gives a BRMIX warning, as it starts from neutral atoms. Every run is a single point at a structure that r²SCAN relaxed in our DFT code, in a cell that a learned potential had quenched. A defect's structure is a minimum from a search about one site. It needn't be the lowest there, nor its charge the stable one. The cell has one defect for about 100 O, and a uniform background cancels any charge. Its O are matched to the perfect film's by the least movement, which also names any vacant site, and a distance from the defect is from the nearest of that site and its H. r²SCAN and LAK are meta-GGAs, and HSE06 is a screened hybrid. A shift is a core electron's binding energy, as XPS sees it, less its element's mean in the perfect cell. An initial-state shift has no hole, and is that of the depth of r²SCAN's 1s level, for the metals too. A shift with the hole comes from the cost in total energy of taking an electron from one atom's O 1s, In 3d, Ga 2p or Zn 2p shell and out of the cell, while the valence electrons relax, without spin, and the atoms and the other core electrons are held. That cost less the 1s level's depth is set against its mean over eight O, or two atoms of that metal, drawn at random from the perfect cell, and the difference is added to the initial-state shift. A defect's cell is aligned with the perfect one on the levels of the half of the atoms that lie furthest from the defect. The atoms described are any hydroxyl's O, the nearest metal to any H on metal and, where electrons are trapped, the nearby metal or pair of metals whose spheres gain most s electrons in r²SCAN. Beside an H, those must also match the metals that hold the electrons in our DFT code. If that leaves no O or no metal, the most changed one is added, which is that within 4 Å whose 1s level the defect moves most, up or down. In, Ga and Zn count as bonded to O within 2.65, 2.35 and 2.5 Å, and to H within 2.45, 2.2 and 2.25, and H to O within 1.3.", "film's_making": "The film is modelled by 7 cubic, periodic and stoichiometric cells of 177 atoms, with no surface and no hydrogen of their own. A learned potential cooled each from a melt, at 30 K/ps from 1,900 to 700 K, at no pressure. Most compositions were cooled more slowly, but those like this one then tend to crystallise. 1 more of this film's cells was dropped for beginning to crystallise. r²SCAN relaxed the cells to zero pressure, though a cube keeps a shear stress of about 1 GPa, and aged them: it put a vacancy (neutral, and +2) or a proton at each O, or a hydride beside each metal atom, relaxed, undid that and relaxed again, and kept any form that was over 0.04 eV lower with no O–O or metal–metal bond. A wider search can still find lower ones. A sputtered or ALD film isn't made so, and its structure may differ.", "known_errors": "An initial-state shift can have the wrong sign beside a defect: in our first 450 or so defects, r²SCAN's hole added 0.4 to 1.0 eV at a hydroxyl, and took 0.3 to 1.0 eV from a metal with trapped electrons, 0.2 ± 0.1 from a hydride's metal and 0.1 ± 0.2 from an O beside a vacancy. Beside a charged defect that was alone, with no free carriers, the shifts would be roughly 0.2 eV higher for each positive charge and lower for each negative one, which can be 100% of them, and that isn't added. The few drawn atoms leave the zero of the shifts with a hole unsure by about 0.04 eV, or 8% of a shift of 0.5 eV. In five defects' cells, a cutoff of 600 eV or four k-points moved r²SCAN's shifts by at most 0.01 eV, or 2% of their mean size. Between gases, such shifts were within about 5% of those of PySCF with all electrons, though each metal had only two or three gases. No larger cell was tried, and no second code has repeated a film.", "lab_check": "Against hydroxyls' measured O 1s shifts in eight crystalline hydroxides and oxyhydroxides, r²SCAN's were 14% (0.16 eV) off on average, mostly too small, which passes our bar of 25%. LAK's and HSE06's were 12% off. In amorphous InGaZnO₄, ZnGa₂O₄ and ZnAl₂O₄, seven separations of O 1s from a metal's line, less the same in that metal's own oxide, were 92% (0.23 eV) off in r²SCAN, which misses that bar, though the sources themselves scatter by 0.1 to 0.3 eV. The shifts of metal–metal bonds in GaSe and InSe had the right sign and were 33% too small, but are too few for a test. No shift at a vacancy or a hydride was checked.", "series": "XPS shifts: added H atoms in amorphous In–Ga–Zn oxide (In:Ga:Zn = 10:1:1)", "cell": {"name": "cell 3, site 87", "atoms_with_no_defect": "In60 Ga6 Zn6 O105", "side_Å": 13.24, "film's_density_g/cm³": 6.57}, "charge": "−1", "hydrogen_is": "a hydroxyl", "atoms_within_4_Å_of_the_defect_or_described_below,_by_their_numbers_in_this_cell,_xyz_in_Å": "H 177: 0.00 0.00 0.00; O 148: 0.93 -0.36 0.04; O 152: -1.68 0.19 -0.10; In 7: -1.69 -1.82 -0.75; In 46: 2.16 0.92 -1.12; In 55: 1.07 -1.88 1.51; In 47: -1.64 1.57 1.45; O 115: 0.19 2.53 1.26; O 173: -0.43 -2.93 0.42; O 105: -1.80 -0.74 -2.63; O 87: 1.20 0.55 -3.04; In 36: -2.63 1.06 -1.87; O 139: -1.30 2.70 -1.76; O 126: 1.51 -0.50 3.10; O 156: 2.95 1.75 0.71; O 161: 1.41 2.85 -1.59; O 165: -1.80 0.11 3.10; Zn 69: 2.87 0.68 2.29; O 151: 3.41 -0.98 -1.47; In 38: -0.08 3.83 -0.39; O 86: 1.19 -3.06 -2.23", "about_this_form": ["In r²SCAN this form's highest filled level lies over the conduction edge or within 0.3 eV of it, so in a larger cell the band may take its electrons.", "Its H is bonded as at charge +1, and metals nearby trap the two further electrons. Except in Ga-rich films with no In, such forms nearly always lie over their site's form at +1 in HSE06, even with the Fermi level at the conduction edge."], "atoms": [{"line": "O 1s of atom 148", "is": "a hydroxyl's O", "neighbours_(and_how_many_O_each_metal_has)": "In at 2.12 Å (6 O), In at 2.12 Å (5 O); H at 0.992 Å", "from_the_defect_Å": 0.99, "in_the_perfect_film": "In at 2.09 Å (4 O), In at 2.11 Å (5 O), In at 2.14 Å (6 O)", "moved_from_there_Å": 0.26, "initial-state_shift_in_r²SCAN_eV": 0.41, "of_which_the_change_from_the_perfect_film_eV": 0.28, "shift_with_the_hole_eV": {"r²SCAN": 1.09, "LAK": 1.21, "HSE06": 1.08}}, {"line": "In 3d of atom 47", "is": "a metal with a share of the trapped electrons", "neighbours": "O at 2.07, 2.08 and 2.20 Å; nearest metal Zn at 3.06 Å", "from_the_defect_Å": 2.7, "in_the_perfect_film": "O at 2.01, 2.03, 2.09 and 2.15 Å; nearest metal In at 3.28 Å", "moved_from_there_Å": 1.23, "s_electrons_gained_in_r²SCAN": 0.15, "initial-state_shift_in_r²SCAN_eV": 0.49, "of_which_the_change_from_the_perfect_film_eV": 0.1, "shift_with_the_hole_eV": {"r²SCAN": -0.74, "LAK": -0.83, "HSE06": -0.9}}], "other_atoms_within_4_Å": {"columns": "the atom (and its neighbours), its distance from the defect in Å, its initial-state shift in r²SCAN, and the change in that from the perfect film, in eV", "rows": ["O 152 (In3) 1.69 -0.09 0.02", "In 7 (5 O) 2.59 0.02 0.10", "In 46 (6 O) 2.60 -0.36 -0.11", "In 55 (5 O) 2.63 0.31 0.03", "O 115 (In3) 2.83 -0.29 -0.40", "O 173 (In4, was In3) 2.99 0.00 0.08", "O 105 (In4) 3.27 0.27 0.06", "O 87 (In4) 3.31 0.00 -0.04", "In 36 (5 O, was 6 O) 3.40 0.05 0.09", "O 139 (In4) 3.48 -0.29 -0.06", "O 126 (In3Zn) 3.48 0.43 -0.06", "O 156 (In3Zn) 3.50 -0.17 -0.04", "O 161 (In3Zn) 3.55 -0.41 -0.01", "O 165 (In4) 3.58 0.93 -0.29", "Zn 69 (4 O) 3.73 0.39 -0.04", "O 151 (In3Ga) 3.84 0.61 -0.07", "In 38 (6 O) 3.85 -0.40 -0.07", "O 86 (In2Ga) 3.97 -0.03 -0.01"]}, "initial-state_shifts_in_r²SCAN_of_the_cell's_104_O_other_than_a_hydroxyl's": {"mean_change_from_the_perfect_film_of_the_12_within_4_Å_eV": -0.07, "greatest_eV": {"here": 0.93, "at_the_same_sites_in_the_perfect_film": 1.23}, "number_over_+0.8_eV": {"here": 1, "at_the_same_sites_in_the_perfect_film": 1}}, "rough_addition_to_the_shifts_beside_the_defect_if_it_were_alone,_with_no_background_or_free_carriers,_as_a_point_charge_in_the_film's_calculated_static_permittivity_eV": -0.17, "mean_seconds_for_one_hole_on_16_vCPUs,_with_the_last_two_starting_from_r²SCAN's_orbitals": {"the start in PBEsol": 226, "r²SCAN": 348, "LAK": 474, "HSE06": 2319}, "run_times": ["r²SCAN ground state, with core levels and field gradients, in VASP, 2 runs (177 to 178 atoms): 698 to 880 s each on 16 vCPUs (AMD EPYC).", "single points with a core hole in r²SCAN, then LAK, then HSE06, in VASP, 2 runs (178 atoms): 2,527 to 4,206 s each on 16 vCPUs (AMD EPYC).", "LAK ground state, with core levels and field gradients, in VASP (178 atoms): 1,239 s on 16 vCPUs (AMD EPYC).", "HSE06 ground state, with core levels and field gradients, in VASP (178 atoms): 2,960 s on 16 vCPUs (Intel Xeon)."]}